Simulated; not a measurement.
{"formula": "SrTiIrO6", "space_group": "P312", "property": "electronic permittivity and Born charges", "method": {"name": "HSE06 perturbation theory, with the ions held, on the structure from r²SCAN, in its magnetic order and averaged over that order's domains", "program": "dft", "known_error": "In our tests of HSE06 on 15 magnetic insulators, beside four in which it gave no value or didn't finish, the electronic permittivity was typically 6% from the measured one, and no crystal's mean error was much over 10%, except in two compounds of Eu, whose values were 20 and 51% too high, but no tested crystal had a moment on a 4d or 5d metal."}, "notes": ["The indices and the reflectance, at normal incidence, hold well below the gap and above the vibrations, and the polarisability is by Clausius and Mossotti's relation. A single permittivity is a mean over directions, and the single index and the reflectance follow from the mean electronic permittivity. The principal indices are listed lowest first, and the birefringence is their spread.", "Tensors have x along a and y in the plane of a and b, and a Born tensor is that of the atom at its site's listed position, with a row for each direction of the field.", "The structure's stability wasn't tested in HSE06.", "The values leave out spin–orbit coupling.", "The remaining notes are on the crystal's structure and ground state.", "With spin–orbit coupling a gap in r²SCAN is usually too narrow, so it needn't be nearer the real one than the gap without.", "The magnetic orders were compared without spin–orbit coupling, which is strong on Ir, and can change which is lowest.", "r²SCAN can choose the wrong magnetic order, or give one to a crystal that really has none."], "caution": "Some of these results are doubtful; see the notes after them.", "values": {"electronic_permittivity": 5.26, "refractive_index": 2.29, "principal_refractive_indices": [1.858, 2.484, 2.484], "birefringence": 0.626, "reflectance_below_the_gap": 0.154, "electronic_polarisability_Å3_per_formula_unit": 17.3, "electronic_permittivity_tensor": [[6.17, 0, 0], [0, 6.17, 0], [0, 0, 3.45]], "born_charges_e": [{"site": "Sr", "mean": 2.88, "tensor": [[2.47, 0, 0], [0, 2.47, 0], [0, 0, 3.69]]}, {"site": "Ti", "mean": 5.81, "tensor": [[8.08, 0, 0], [0, 8.08, 0], [0, 0, 1.25]]}, {"site": "Ir", "mean": 6.28, "tensor": [[7.65, 0, 0], [0, 7.65, 0], [0, 0, 3.56]]}, {"site": "O", "mean": -2.49, "tensor": [[-1.5, 0.05, 0.53], [-0.14, -4.57, 0.12], [0.56, 0.39, -1.42]]}]}, "structure": {"cell": {"a": 5.158, "c": 5.371}, "sites": [["Sr", "1a", 0, 0, 0], ["Ti", "1d", "1/3", "2/3", 0.5], ["Ir", "1f", "2/3", "1/3", 0.5], ["O", "6l", 0.3787, 0.0051, 0.6996]], "relaxed_in": "r²SCAN", "starting_structure": "a calculated one from the Alexandria database"}, "ground_state": {"method": "r²SCAN", "program": "dft", "energy_above_hull_meV_per_atom": 39, "magnetic_order": "antiferromagnetic", "kind_of_order_is_decided_in_this_method": false}, "notes_on_the_results": {"notes": ["Where the gap without exact exchange is narrow or closed, as it is here, HSE06's electronic permittivity can be far off.", "The remaining notes are on the crystal's structure and ground state.", "The magnetic order is undecided, since the states that were compared may fill their orbitals differently.", "Without a U, the gap in r²SCAN of a compound with moments on an open d shell can be several times too narrow."]}, "run_times": {"this_property": ["HSE06 single point (18 atoms, 36 k-points, spin-polarised): 46 s on 16 vCPUs (Intel Xeon).", "HSE06 DFPT permittivity and Born charges with their ground state (18 atoms, 36 k-points, further k-points of its own for the field's response, spin-polarised): 3.4 min on 32 vCPUs (AMD EPYC).", "Together these used 2.0 vCPU-hours."]}}